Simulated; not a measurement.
{"formula": "La3Ru2In3", "space_group": "C2/m", "property": "optical response and colour of a metal", "method": {"name": "r²SCAN", "program": "dft", "known_error": "In our tests on 21 metals, its reflectance near 633 nm missed the measured one by 4 percentage points in the median, but by 19 to 28 in copper, TiN and AuAl₂, and in an earlier test by 38 in VN."}, "notes": ["The spectrum is that of independent particles, without local fields or spin–orbit coupling. The free electrons' damping isn't calculated, but taken as 0.1 eV. The transitions between bands are smeared by 0.1 eV, and their lifetimes, which would smooth peaks and dips, are left out.", "A reflectance is a flat surface's at normal incidence, and the colour is that of its mirror reflection in daylight. They and ε are means over polarisations. The film is free-standing and has that mean ε, and the sunlight is AM1.5G. The sphere is far smaller than the wavelength, and a value for a range is a mean over photon energy.", "r²SCAN misplaces the f levels of La, so the transitions from or to them are unreliable.", "The lowest plasmon is taken as the first energy at which ε₁ rises through zero with an ε₂ under 2, or under 5 if that zero is sharp. The strongest peak of energy loss can lie far higher. Over 8 eV ε₁ often grazes zero, so the plasmon can be many eV wide, and another zero could have counted. Its energy hasn't been tested against measurement."], "structure": {"cell": {"a": 16.627, "b": 4.94, "c": 5.072, "beta": 97.3}, "sites": [["La", "2a", 0, 0, 0], ["La", "4i", 0.1682, 0, 0.5644], ["Ru", "4i", 0.2074, 0, 0.0909], ["In", "2d", 0, 0.5, 0.5], ["In", "4i", 0.3641, 0, 0.9547]], "relaxed_in": "r²SCAN", "starting_structure": "a calculated one, made by putting other elements into a structure from the Materials Project or the Crystallography Open Database and relaxing it with the learned potential PET-OMat"}, "values": {"unscreened_plasma_energy_of_free_electrons_eV": 2.9, "least_unscreened_plasma_energy_over_polarisations_eV": 2.32, "polarisation_of_plasmon_and_onset": "in the direction in which the crystal conducts best", "lowest_plasmon_eV": 13.11, "interband_onset_eV": null, "reflectance_percent": {"450 nm": 47, "550 nm": 54, "633 nm": 53, "650 nm": 53}, "permittivity_at_633_nm": {"ε1": 0.61, "ε2": 21}, "interband_ε2": {"0.5 eV": 66, "0.75 eV": 49, "1 eV": 33, "1.25 eV": 27, "1.5 eV": 22, "2 eV": 20, "3 eV": 14, "5 eV": 8.1}, "colour_CIELAB": {"L*": 78, "a*": -3, "b*": 6, "C*": 7}, "sunlight_absorbed_by_an_opaque_piece_percent": 44, "daylight_through_a_10_nm_film_percent": 24, "width_of_hyperbolic_range_eV": 0.0, "absorption_of_a_small_sphere_in_water_um2_per_um3": {"400 to 700 nm": 16, "700 to 1350 nm": 5.7}, "mean_interband_ε2_from_800_to_2500_nm": 38}, "ground_state": {"method": "r²SCAN", "program": "dft", "energy_above_hull_meV_per_atom": 0, "magnetic_order": "none"}, "notes_on_the_results": {"notes": ["The free electrons' plasma energy is 2.90 eV (3.2 along c, 3.1 along b and 2.3 perpendicular to the bc plane). The plasmon is given for light polarised in the direction in which the crystal conducts best. That polarisation's ε₁ first rises through zero at 0.35 eV, but with an ε₂ of 85 that is too damped to count as a plasmon. The lowest zero that is sharp, or has little loss, is the plasmon at 13.11 eV.", "For light polarised in the direction in which the crystal conducts best, the ε₂ of the transitions between bands is already over 1 at 0.3 eV, the lowest energy that is looked at, so no onset is given. A clear window, in which it stays under 1 just above the plasmon, is looked for only where the plasmon lies under 5 eV.", "At 633 nm, by axis, ε is −3.3 + 26i at 5° from c, 1.5 + 20i nearly perpendicular to the bc plane and 3.6 + 17i along b. Depending on the polarisation, the reflectance runs from 48 to 60%, a contrast of 12 points.", "The absorption of a small sphere of it in water has no strong, clear peak between 0.5 and 5 eV, but rises to 67 μm² per μm³ by 5 eV. The sphere's plasmon needs ε₁ near −3.5 and a small ε₂.", "From 0.3 eV, the lowest energy that is looked at, to 1.52 eV, ε₁ is negative for one polarisation and positive for another, and that is the widest of several such stretches. But to count as hyperbolic it has to be larger in size than ε₂ in both, and no such range is 0.05 eV wide. Within that stretch it comes nearest at 0.40 eV, where ε is −26 + 62i along b and 27 + 90i at 14° from a."]}, "run_times": {"this_property": ["r²SCAN single point with independent-particle optics (8 atoms, 288 k-points, 104 empty bands): 44 min on 16 vCPUs (AMD EPYC)."]}}